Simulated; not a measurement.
{"formula": "C5H9CuNO5", "space_group": "P-1", "property": "band gap", "method": {"name": "HSE06, without phonons or spin–orbit coupling", "program": "dft", "known_error": "In our tests on nine magnetic oxides of copper, HSE06's gap was always wider than the measured one, by 1.4 eV on average."}, "notes": ["Excitations within a partly filled d shell can absorb light far below this gap.", "Coordinates of k are in the reciprocal axes of the conventional cell.", "The remaining notes are on the crystal's structure and ground state.", "r²SCAN binds monovalent Cu in oxides too weakly against divalent Cu and the metal, by about 0.1 eV for each Cu atom in our test against measurement. So it makes Cu₂O unstable against CuO and Cu, though the real one is stable.", "r²SCAN+rVV10 can choose the wrong magnetic order, or give one to a crystal that really has none."], "values": {"band_gap_eV": 3.65, "gap_type": "indirect", "valence_top_at": "zone-boundary point k = (0.5, 0, 0)", "conduction_bottom_at": "zone-boundary point k = (0, 0.5, −0.5)", "least_direct_gap_eV": 3.72, "least_direct_gap_at": "zone-boundary point k = (0.5, 0, 0)", "sizes_of_the_largest_moments_within_atomic_spheres_μB": {"Cu": 0.76}}, "structure": {"cell": {"a": 6.292, "b": 6.958, "c": 9.75, "alpha": 105.77, "beta": 97.47, "gamma": 107.44}, "sites": [["N", "2i", 0.1637, 0.2441, 0.5042], ["H", "2i", 0.1112, 0.7831, 0.3941], ["H", "2i", 0.0247, 0.6649, 0.0984], ["H", "2i", 0.1183, 0.1373, 0.2821], ["H", "2i", 0.1594, 0.2679, 0.7203], ["H", "2i", 0.1036, 0.4758, 0.6679], ["H", "2i", 0.3105, 0.4499, 0.1084], ["H", "2i", 0.4212, 0.1438, 0.5849], ["H", "2i", 0.449, 0.2142, 0.4237], ["H", "2i", 0.4881, 0.5839, 0.4037], ["Cu", "2i", 0.3837, 0.944, 0.8686], ["C", "2i", 0.0321, 0.1788, 0.3708], ["C", "2i", 0.0721, 0.3049, 0.6324], ["C", "2i", 0.1704, 0.7687, 0.0708], ["C", "2i", 0.366, 0.3117, 0.0757], ["C", "2i", 0.4008, 0.2549, 0.5282], ["O", "2i", 0.1727, 0.8363, 0.6538], ["O", "2i", 0.1424, 0.7689, 0.9407], ["O", "2i", 0.2992, 0.1983, 0.9427], ["O", "2i", 0.3454, 0.8723, 0.1735], ["O", "2i", 0.4896, 0.2865, 0.1763]], "relaxed_in": "r²SCAN+rVV10", "starting_structure": "a measured one from the Crystallography Open Database"}, "ground_state": {"method": "r²SCAN+rVV10", "program": "dft", "energy_above_hull_meV_per_atom": 197, "band_gap_eV": 1.48, "magnetic_order": "antiferromagnetic"}, "notes_on_the_results": {"notes": ["The remaining notes are on the crystal's structure and ground state.", "Its volume ends 8% smaller than in the measured structure from which it began. The calculation leaves out thermal and zero-point expansion."]}, "run_times": {"this_property": ["HSE06 single point with band energies (42 atoms, 24 k-points, bands at 4 k-points, spin-polarised): 2.3 min on 16 vCPUs (Intel Xeon)."]}}